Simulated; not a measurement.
{"formula": "CeAg2S3", "space_group": "Cmmm", "property": "relaxed structure and formation energy", "method": {"name": "r²SCAN", "program": "dft", "known_error": "On compounds other than oxides and halides in our tests, it missed measured formation enthalpies by 0.06 eV per atom and volumes by 1.6% on average. Its competing phases and elements may have used any of our builds. Put on one zero, their energies agreed within 0.13 meV per atom in nine of ten, but about one magnetic run in fifty ended in another state."}, "notes": ["A learned potential took the relaxation's first steps, and DFT finished it. No distortion of lower symmetry was looked for, except any that an order of spins or orbitals brings, so the crystal may be unstable against one.", "The hull is built from a list of measured and predicted phases of these elements, in the same method. Most of those were relaxed by a learned potential and then loosely by DFT, which in a few left the potential's cell as it was.", "In our tests the cohesive energies of 22 transition metals missed by 0.4 eV per atom on average, and a compound carries its elements' errors in proportion.", "A label such as S1 counts that element's sites, in the structure's order.", "The formation energy is relative to fcc Ag, fcc Ce and orthorhombic S₈.", "Our list of phases has no other structure of this formula, so none was compared.", "r²SCAN leaves the 4f electron of trivalent Ce at the Fermi level, which can make an insulator a metal. A partly filled 4f shell has several states in r²SCAN, and a calculation can end in one that is up to 0.1 eV per atom above the lowest.", "r²SCAN puts Cu's and Ag's filled d levels too high, so such a compound's gap is typically 0.6 to 1.1 eV too narrow, and can close."], "caution": "Some of these results are doubtful; see the notes after them.", "values": {"formation_energy_eV_per_atom": -1.07, "energy_above_hull_meV_per_atom": 25, "cohesive_energy_eV_per_atom": 4.17, "band_gap_eV": 0.08, "gap_is_direct": true, "least_direct_gap_eV": 0.08, "density_g_per_cm3": 5.44, "volume_Å3_per_atom": 23.0, "magnetic_order": "none", "dimensions_of_bonding": 3, "is_polar": false, "nearest_neighbours_Å": {"Ag–S": 2.58, "Ce–S": 2.75}, "neighbours": {"Ag": "5 S (1 at 2.58, 2 at 2.65 and 2 at 2.76 Å) [AgS₅ trigonal bipyramid]", "Ce": "6 S at 2.75 Å [CeS₆ octahedron, angles 81 to 99°]", "S1": "4 Ag at 2.65 Å and 2 Ce at 2.75 Å", "S2": "3 Ag (1 at 2.58 and 2 at 2.76 Å) and 2 Ce at 2.75 Å"}, "shortest_distances_of_other_pairs_Å": {"Ag–Ag": 3.25, "Ag–Ce": 3.82}, "lowest_mixture_of_other_formulas": [{"formula": "Ag2S", "space_group": "Cmcm", "share_of_atoms": 0.5, "formation_energy_eV_per_atom": -0.125, "structure_is_from": "the Materials Project"}, {"formula": "Ce3S5", "space_group": "Pnma", "share_of_atoms": 0.333, "formation_energy_eV_per_atom": -2.314, "structure_is_by_analogy": true}, {"formula": "CeS3", "space_group": "P2_1/m", "share_of_atoms": 0.167, "formation_energy_eV_per_atom": -1.567, "structure_is_by_analogy": true}], "energy_above_that_mixture_meV_per_atom": 25}, "structure": {"cell": {"a": 5.507, "b": 11.962, "c": 4.19}, "sites": [["Ag", "4i", 0, 0.1357, 0], ["Ce", "2c", 0.5, 0, 0.5], ["S", "2d", 0, 0, 0.5], ["S", "4i", 0, 0.3514, 0]], "relaxed_in": "r²SCAN", "before_relaxation": {"source": "a calculated one, made by putting other elements into a structure from the Materials Project or the Crystallography Open Database and relaxing it with the learned potential PET-OMat", "space_group": "Cmmm", "cell": {"a": 5.549, "b": 11.907, "c": 4.218}, "sites": [["Ag", "4i", 0, 0.135, 0], ["Ce", "2c", 0.5, 0, 0.5], ["S", "2d", 0, 0, 0.5], ["S", "4i", 0, 0.3517, 0]]}}, "notes_on_the_results": {"notes": ["With a gap as narrow as this crystal's, r²SCAN can put the wrong valley lowest, as it does in Ge.", "Through its 5 S, Ag shares edges with 3 Ag and 4 Ce, and corners with 6 Ag (Ag–S–Ag 104 to 180°) and 2 Ce. Through its 6 S, Ce shares edges with 8 Ag and 2 Ce, and corners with 4 Ag and 2 Ce (Ce–S–Ce 180°).", "The relaxed crystal is itself among the listed phases, one from Alexandria.", "No lower state came from starting with parallel or opposed spins.", "The band gap is direct, at the zone-boundary point k = (0.5, 0.5, 0.5). Here k is in the reciprocal axes of the conventional cell."]}, "run_times": {"relaxation_and_ground_state": ["r²SCAN single point, 11 runs: from 9 s (6 atoms, 240 k-points, light settings) to 32 s (6 atoms, 648 k-points) on 4 vCPUs (Intel Xeon), summing to 3.1 min.", "r²SCAN single point, 2 runs (12 atoms, spin-polarised, light settings): 11 s (150 k-points) and 15 s (144 k-points) on 16 vCPUs (Intel Xeon).", "r²SCAN relaxation (6 atoms, 144 k-points, 5 steps): 16 s on 4 vCPUs (Intel Xeon).", "r²SCAN single point with band energies, 3 runs (6 atoms, 160 k-points): from 13 s (bands at 17 k-points) to 24 s (bands at 174 k-points) on 4 vCPUs (Intel Xeon), summing to 55 s.", "Together these used 24 vCPU-minutes."]}}